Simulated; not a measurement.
{"formula": "C14H14N2O4S", "space_group": "P-1", "property": "refractive index and optical absorption", "method": {"name": "r²SCAN+rVV10 by independent particles, moved to HSE06's gap, without excitons, local fields, phonons or spin–orbit coupling", "program": "dft", "known_error": "In our tests on three crystals of molecules or rare-gas atoms the refractive index was 6 to 9% too high, partly because their relaxed cells are denser than the measured ones."}, "notes": ["Local fields, which are strong in a molecule or a molecular ion, would lower the index most along its bonds, and can halve the birefringence, though they hardly changed a carbonate's.", "The onsets rest on HSE06's gap, which is too narrow in such crystals, and leave out excitons, which lower a real edge and so take back much of that error, or reverse it. In our two tests, that gap lay 0.3 and 0.4 eV above the measured edge of absorption.", "Coordinates of k are in the reciprocal axes of the conventional cell.", "The remaining notes are on the crystal's structure and ground state.", "In a crystal of molecules, the gap in r²SCAN+rVV10 was typically 35 to 45% narrower than by G₀W₀ in our tests."], "values": {"refractive_index_at_long_wavelengths": 1.81, "electronic_permittivity": 3.28, "refractive_index_at_589_nm": 1.9, "refractive_index_at_589_nm_by_polarisation": {"at 8° from a": 1.72, "at 29° from b": 1.9, "at 35° from c": 2.05}, "birefringence_at_long_wavelengths": 0.238, "birefringence_at_589_nm": 0.327, "abbe_number": 8.5, "onset_of_direct_absorption_at_1_per_μm_eV": 2.83, "onset_above_band_gap_eV": 0.05, "onset_of_direct_absorption_at_10_per_μm_eV": 2.89, "direct_absorption_at_589_nm_per_μm": 0, "efficiency_of_an_ideal_solar_cell_0.5_μm_thick_by_direct_absorption_percent": 6.0}, "structure": {"cell": {"a": 6.946, "b": 9.029, "c": 11.272, "alpha": 94.58, "beta": 97.67, "gamma": 105.73}, "sites": [["C", "2i", 0.0422, 0.0988, 0.3266], ["C", "2i", 0.1055, 0.7944, 0.5163], ["C", "2i", 0.0674, 0.3325, 0.5097], ["C", "2i", 0.1156, 0.9107, 0.6086], ["C", "2i", 0.2128, 0.2273, 0.3538], ["C", "2i", 0.2089, 0.5505, 0.9337], ["C", "2i", 0.232, 0.413, 0.9741], ["C", "2i", 0.2262, 0.3448, 0.445], ["C", "2i", 0.2746, 0.8073, 0.445], ["C", "2i", 0.2345, 0.8336, 0.9687], ["C", "2i", 0.2587, 0.686, 0.0116], ["C", "2i", 0.3079, 0.4072, 0.0963], ["C", "2i", 0.3337, 0.6807, 0.1326], ["C", "2i", 0.3575, 0.5459, 0.1742], ["H", "2i", -0.032, 0.9929, 0.744], ["H", "2i", 0.0794, 0.4231, 0.5816], ["H", "2i", 0.1997, 0.9059, 1.0404], ["H", "2i", 0.1512, 0.5477, 0.8392], ["H", "2i", 0.1147, 0.8114, 0.8907], ["H", "2i", 0.2584, 0.8784, 0.3723], ["H", "2i", 0.2489, 1.0101, 0.6303], ["H", "2i", 0.2903, 0.1789, 0.0693], ["H", "2i", 0.2736, 0.6934, 0.4041], ["H", "2i", 0.3587, 0.4442, 0.4658], ["H", "2i", 0.3747, 0.786, 0.1954], ["H", "2i", 0.4214, 0.8622, 0.5012], ["H", "2i", 0.3729, 0.9012, 0.9402], ["H", "2i", 0.4199, 0.5473, 0.2676], ["O", "2i", 0.0955, 0.2885, 0.7832], ["O", "2i", 0.2002, 0.1543, 0.9142], ["O", "2i", 0.4339, 0.083, 0.2493], ["O", "2i", 0.4173, 0.6363, 0.673], ["N", "2i", 0.1726, 0.2785, 0.8854], ["N", "2i", 0.3309, 0.2712, 0.135], ["S", "2i", 0.4122, 0.2362, 0.2721]], "relaxed_in": "r²SCAN+rVV10", "starting_structure": "a measured one from the Crystallography Open Database"}, "ground_state": {"method": "r²SCAN+rVV10", "program": "dft", "energy_above_hull_meV_per_atom": 306, "magnetic_order": "none"}, "notes_on_the_results": {"notes": ["Every transition is moved up by 0.77 eV, which makes the least direct gap 2.82 eV, as in HSE06. The band gap in HSE06 is 2.78 eV, and without phonons nothing is absorbed between the two.", "The transition across r²SCAN+rVV10's least direct gap, at the zone-boundary point k = (0.5, 0, −0.5), is forbidden or nearly so: its Kane energy 2|p|²/m is under 0.01 eV. The first transition at that point whose mean Kane energy is 1 eV or more lies 1.74 eV higher. But absorption is strong just above that gap, so the transition across the least direct gap doesn't describe the edge.", "Some polarisation reaches 1 per μm at 2.82 eV, and each has done so by 3.63 eV. But they don't all reach it at once until 4.53 eV.", "Up to 10 eV, the mean ε₂, smoothed by 0.1 eV, has 6 peaks, of which the lowest in energy and the most prominent are 1.3 at 3.0 eV, 1.9 at 4.6 eV, 5.4 at 5.5 eV and 3.4 at 6.1 eV.", "Sunlight (AM1.5G) offers 3.3 mA/cm² above the band gap of 2.78 eV, of which a film 500 nm thick on a mirror, with no reflection at its front, absorbs 2.6. With only the radiative loss of a perfect absorber with that gap, a film's efficiency would be 6.0%.", "The remaining notes are on the crystal's structure and ground state.", "Its volume ends 8% smaller than in the measured structure from which it began. The calculation leaves out thermal and zero-point expansion."]}, "run_times": {"this_property": ["HSE06 single point with band energies (70 atoms, 18 k-points, bands at 6 k-points): 54 s on 32 vCPUs (Intel Xeon).", "r²SCAN+rVV10 single point with independent-particle optics (70 atoms, 24 k-points, 12-point k-mesh for the optics, 275 bands, k·p interpolation between the k-points): 2.0 min on 16 vCPUs (Intel Xeon).", "r²SCAN+rVV10 single point with independent-particle optics (70 atoms, 24 k-points, 1 k-point for the optics, 90 empty bands): 26 s on 16 vCPUs (AMD EPYC).", "Together these used 67 vCPU-minutes."]}}